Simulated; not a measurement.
{"formula": "K2AuTaS4", "space_group": "Fddd", "property": "effective masses", "method": {"name": "r²SCAN+rVV10 without spin–orbit coupling or phonons, as the bare bands' conductivity masses, averaged over each edge's carriers at 300 K", "program": "The DFT code and BoltzTraP2 26.3.1", "known_error": "In our tests against HSE06 with spin–orbit coupling, r²SCAN's mean masses were 8% off for the electrons of 12 semiconductors and 13% off for the holes of nine, which were mostly too light."}, "notes": ["A carrier's mass is the harmonic mean over directions.", "The distance to the next band is the least at one k-point, among the states within 0.1 eV of the edge.", "Spin–orbit coupling on its heavy atoms can change the masses markedly.", "Coordinates of k are in the reciprocal axes of the conventional cell.", "The remaining notes are on the crystal's structure and ground state.", "The gap in r²SCAN+rVV10 is typically 20 to 30% too narrow, by our tests."], "caution": "Some of these results are doubtful; see the notes after them.", "structure": {"origin_choice": 2, "cell": {"a": 5.795, "b": 13.072, "c": 22.484}, "sites": [["K", "16g", 0.125, 0.125, 0.443], ["Au", "8a", 0.125, 0.125, 0.125], ["Ta", "8b", 0.125, 0.125, 0.625], ["S", "32h", 0.0923, 0.2699, 0.9344]], "relaxed_in": "r²SCAN+rVV10", "starting_structure": "a calculated one, made by putting other elements into a structure from the Materials Project or the Crystallography Open Database and relaxing it with the learned potential PET-OMat"}, "values": {"electron_mass_mₑ": 1.2, "electron_masses_by_direction_mₑ": {"along a": 0.95, "along b": 1.4, "along c": 1.4}, "electron_density_of_states_mass_mₑ": 1.4, "effective_density_of_conduction_states_at_300_K_per_cm3": 4.2e+19, "conduction_bottom_at": "Γ", "distance_to_the_next_conduction_band_eV": 0.01, "hole_mass_mₑ": 1.4, "hole_masses_by_direction_mₑ": {"along a": 0.92, "along b": 1.6, "along c": 2.5}, "hole_density_of_states_mass_mₑ": 2.3, "effective_density_of_valence_states_at_300_K_per_cm3": 8.6e+19, "valence_top_at": "near k = (0.49, 0, 0)", "distance_to_the_next_valence_band_eV": 0.04}, "ground_state": {"method": "r²SCAN+rVV10", "program": "dft", "energy_above_hull_meV_per_atom": 36, "magnetic_order": "none"}, "notes_on_the_results": {"notes": ["With spin–orbit coupling the conduction bottom is at a point near k = (0.48, 0.01, 0.01), so the electrons' masses may differ from these."]}, "run_times": {"this_property": ["r²SCAN+rVV10 single point with band energies, 5 runs (16 atoms, 20 k-points): from 12 s (bands at 42 k-points) to 42 s (bands at 320 k-points) on 16 vCPUs (Intel Xeon), summing to 2.5 min.", "r²SCAN+rVV10 single point with band energies (16 atoms, 20 k-points, bands at 1 k-point): 14 s on 4 vCPUs (Intel Xeon).", "BoltzTraP2, band interpolation and Boltzmann transport (16 atoms, 8 bands, 491 irreducible k-points): 5 s on 4 vCPUs (AMD EPYC).", "Together these used 42 vCPU-minutes."]}}